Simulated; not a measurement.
{"formula": "Bi3Al5O12", "space_group": "Ia-3d", "property": "point defect", "of": {"defect": "Bi on Al's site", "site": ["Al", "16a", 0, 0, 0]}, "method": {"name": "HSE06 supercell at one k-point, with the atoms held where r²SCAN left them after a search in PBEsol, and corrected for its size", "program": "VASP 6.6.1, with our DFT code for the band gap and the permittivities, and pydefect 0.10.1 for the correction"}, "notes": ["Only the nearest neighbours are listed, so longer bonds may be left out.", "In such a compound of Bi, HSE06's gap may be too wide as well as too narrow, and the levels' depths err with it.", "The remaining notes are on the crystal's structure and ground state.", "With spin–orbit coupling a gap in r²SCAN is usually too narrow, so it needn't be nearer the real one than the gap without."], "caution": "Some of these results are doubtful; see the notes after them.", "values": {"host_band_gap_eV": 4.36, "stable_charges": [2, 0], "further_charges_may_be_stable": true, "transition_levels": [{"charges": "+2/0", "above_valence_band_eV": 1.32, "below_conduction_band_eV": 3.05}]}, "structure": {"cell": {"a": 12.269}, "sites": [["Bi", "24c", 0.125, 0, 0.25], ["Al", "16a", 0, 0, 0], ["Al", "24d", 0.375, 0, 0.25], ["O", "96h", 0.0343, 0.0464, 0.6468]], "relaxed_in": "r²SCAN", "starting_structure": "a calculated one from the Alexandria database"}, "ground_state": {"method": "r²SCAN", "program": "our DFT code", "energy_above_hull_meV_per_atom": 59, "magnetic_order": "none"}, "notes_on_the_results": {"notes": ["Charges from +2 to 0 were calculated, in a supercell of 80 atoms whose images lie 10.6 Å apart. There, at one mean-value k-point, away from Γ, VASP relaxed ten defect structures with PBEsol, and then, with r²SCAN, the best at each charge that the defect held. A relaxation stops, often at its first step in the second functional, once it is predicted to gain under 4 meV more in the first or 8 meV in the second, and that gain is counted. One that runs out of steps may have up to 50 meV left. The size correction (after Kumagai and Oba) uses a static permittivity of 35. Of two sites it is on the one that is lowest at a charge of +2, by 1.28 eV in PBEsol. Its other charges were started only there, and on another site its levels may differ.", "VASP then ran HSE06 on three of the defect's structures and on the perfect cell, with the atoms held. Those are the states that were stable in r²SCAN or might become so, and the hybrid hasn't tested any other charge. The valence-band top is the perfect cell's highest level, moved by r²SCAN's step from its k-point to the true top, and the gap of 4.4 eV is HSE06's by our DFT code. These values leave out spin–orbit coupling, which narrows the ground state's gap by 0.53 eV.", "As the Fermi level rises through the gap, the defect's charge goes from +2 to 0. (+2/0) lies 1.32 eV above the valence-band top and 3.05 eV below the conduction-band bottom. It takes more than one electron at once (negative U), and there the charge +1 lies 0.19 eV higher. No negative state was found to be stable in the gap.", "Counting from the valence-band top, the study from r²SCAN's energies, in the same gap, has (+2/0) at 1.32 eV.", "At a charge of +2, it has 6 O at 2.08 Å, where Al had 6 O at 1.93 Å. At a charge of 0, it has 6 O at 2.29 Å, where Al had 6 O at 1.93 Å.", "No run was made at a negative charge, since the search stops where PBEsol shows no level of the defect's own for more electrons, so such a state isn't ruled out.", "The remaining notes are on the crystal's structure and ground state.", "The ground state's band edges weren't searched for again with spin–orbit coupling, so its gap with that may be too wide.", "Without spin–orbit coupling, a wide gap in r²SCAN of an oxide of Bi is typically within about 10% of the measured edge of absorption."], "on_the_method": {"known_error": "This sort of defect wasn't checked systematically, but donors' levels deeper than 0.1 eV were 0.3 eV from measured ones on average, and anion vacancies' 0.5 eV."}}, "run_times": {"this_property": ["Our DFT code, r²SCAN single point (80 atoms, 3×3×3 k-mesh): 10 s on 16 vCPUs (AMD EPYC).", "Our DFT code, HSE06 single point (80 atoms, 2×2×2 k-mesh): 2.2 min on 32 vCPUs (AMD EPYC).", "Our DFT code, r²SCAN single point with band energies (80 atoms, 3×3×3 k-mesh, bands at 4 k-points): 12 s on 16 vCPUs (AMD EPYC).", "Our DFT code, r²SCAN DFPT Γ-point phonons, permittivity and Born charges with their ground state (80 atoms, 3×3×3 k-mesh, further k-points of its own for the field's response): 4.6 min on 16 vCPUs (AMD EPYC).", "pydefect, finite-size charge corrections, 10 runs: 2 to 3 s each on 4 vCPUs, summing to 23 s.", "Its runs, timed or not, include those on the perfect crystal, and the semilocal search for the defect's structures."]}}